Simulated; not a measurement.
{"formula": "Ge2ON2", "space_group": "Cmc2_1", "property": "point defect", "of": {"defect": "N on Ge's site"}, "method": {"name": "HSE06 supercell at one k-point, with the atoms held where r²SCAN left them after a search in PBEsol, and corrected for its size", "program": "VASP 6.6.1, with our DFT code for the band gap and the permittivities, and pydefect 0.10.1 for the correction", "known_error": "This sort of defect wasn't checked systematically, but donors' levels deeper than 0.1 eV were 0.3 eV from measured ones on average, and anion vacancies' 0.5 eV."}, "notes": ["Charges from +1 to −3 were calculated, in a supercell of 60 atoms whose images lie 9.8 Å apart. There, at one mean-value k-point, away from Γ, VASP relaxed 20 defect structures with PBEsol, and then, with r²SCAN, the best at each charge that the defect held. A relaxation stops, often at its first step in the second functional, once it is predicted to gain under 4 meV more in the first or 8 meV in the second, and that gain is counted. One that runs out of steps may have up to 50 meV left. The size correction (after Kumagai and Oba) uses a static permittivity of 6.6 to 7.6 by axis.", "Only the nearest neighbours are listed, so longer bonds may be left out.", "The remaining notes are on the crystal's structure and ground state.", "The gap in r²SCAN is typically 20 to 30% too narrow, by our tests."], "caution": "Some of these results are doubtful; see the notes after them.", "structure": {"cell": {"a": 9.33, "b": 5.775, "c": 5.124}, "sites": [["Ge", "8b", 0.1751, 0.1542, 0], ["O", "4a", 0, 0.2404, 0.0817], ["N", "8b", 0.2083, 0.1283, 0.6508]], "relaxed_in": "r²SCAN", "starting_structure": "a measured one from the Crystallography Open Database"}, "values": {"host_band_gap_eV": 4.43, "stable_charges": null, "transition_levels": [{"charges": "+1/0", "above_valence_band_eV": 2.28, "below_conduction_band_eV": 2.15}, {"charges": "0/-1", "above_valence_band_eV": 2.7, "below_conduction_band_eV": 1.73}, {"charges": "-1/-2", "above_valence_band_eV": 3.8, "below_conduction_band_eV": 0.64}]}, "ground_state": {"method": "r²SCAN", "program": "our DFT code", "energy_above_hull_meV_per_atom": 4, "magnetic_order": "none"}, "notes_on_the_results": {"notes": ["VASP then ran HSE06 on five of the defect's structures and on the perfect cell, with the atoms held. Those are the states that were stable in r²SCAN or might become so, and the hybrid hasn't tested any other charge. The valence-band top is the perfect cell's highest level, moved by r²SCAN's step from its k-point to the true top, and the gap of 4.4 eV is HSE06's by our DFT code.", "The study in r²SCAN has these doubts. A separate search, for the crystal's doping limits, found this defect lower, with a formation energy at the valence-band top of 4.78 eV at a charge of +2. So which charges are stable isn't settled, nor is any level or energy that this undercuts. The hybrid ran only on its structures, so a level beside a charge of +2 isn't settled here either.", "As the Fermi level rises through the gap, the defect's charge seems to go from +1 to 0, then −1, then −2. (+1/0) lies 2.28 eV above the valence-band top and 2.15 eV below the conduction-band bottom. (0/−1) lies 2.70 eV above the valence-band top and 1.73 eV below the conduction-band bottom. (−1/−2) lies 3.80 eV above the valence-band top and 0.64 eV below the conduction-band bottom.", "Counting from the valence-band top, the study from r²SCAN's energies, in the same gap, has (+1/0) at 2.32 eV; (0/−1) at 2.43 eV; (−1/−2) at 3.80 eV.", "At a charge of +1, it has 3 N at 1.34 Å, where Ge had 1 O at 1.76 Å and 3 N at 1.83 Å (of which 1 O is now 2.42 Å away), and lies 0.7 Å off the site. At a charge of 0, with one unpaired electron and 54% of the atoms' spin on one N, it has 3 N at 1.34 to 1.41 Å, where Ge had 1 O at 1.76 Å and 3 N at 1.83 Å (of which 1 O is now 2.66 Å away), and lies 0.8 Å off the site, and one O atom has moved 1.0 Å off its site. At a charge of −1, it has 2 N at 1.28 to 1.36 Å, where Ge had 1 O at 1.76 Å and 3 N at 1.83 Å (of which 1 O is now 2.99 Å away and 1 N is now 2.43 Å away), and lies 1.3 Å off the site, and one Ge atom has moved 0.9 Å towards the defect's site. At a charge of −2, with one unpaired electron and 67% of the atoms' spin on one N, it has 2 N at 1.36 to 1.41 Å, where Ge had 1 O at 1.76 Å and 3 N at 1.83 Å (of which 1 O is now 3.19 Å away and 1 N is now 2.69 Å away), and lies 1.4 Å off the site, and one Ge atom has moved 1.3 Å towards the defect's site.", "At a charge of −1, HSE06 leaves a force of 0.9 eV/Å, net of any in the perfect cell, on an atom, so that state might gain up to some tenths of an eV by relaxing.", "HSE06 often makes so wide a gap too narrow, by a few tenths of an eV or, in the widest, by over 2 eV, so levels may lie further from one edge or both than is given, and one just inside the true gap may be missed.", "The remaining notes are on the crystal's structure and ground state.", "Only estimates put some other structures of this formula higher, so one may still be lower. They rest partly on a stored DFT result in VASP's r²SCAN, shifted by a fit to the scale of our DFT code's r²SCAN, and partly on structures that a learned potential relaxed, and DFT didn't."]}, "run_times": {"this_property": ["Our DFT code, r²SCAN single point (10 atoms, 72 k-points): 11 s on 4 vCPUs (AMD EPYC).", "Our DFT code, HSE06 single point with band energies (10 atoms, 48 k-points, bands at 2 k-points): 41 s on 16 vCPUs (AMD EPYC).", "Our DFT code, r²SCAN single point with band energies (10 atoms, 180 k-points, bands at 4 k-points): 15 s on 4 vCPUs (AMD EPYC).", "Our DFT code, r²SCAN DFPT Γ-point phonons, permittivity and Born charges with their ground state (10 atoms, 72 k-points, further k-points of its own for the field's response): 11 s on 16 vCPUs (AMD EPYC).", "pydefect, finite-size charge corrections, 25 runs: 2 to 3 s each on 4 vCPUs, summing to 55 s.", "Its runs, timed or not, include those on the perfect crystal, and the semilocal search for the defect's structures."]}}